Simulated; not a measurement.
{"what": "The passage of one Pd atom through monolayer 1H-MoS₂ with Nb in place of one Mo.", "series": ["Metals through monolayer 1H-MoS₂ with Nb in place of one Mo (the metal changes)", "Pd through openings in monolayer 1H-MoS₂ (the opening changes)"], "method": "Plane-wave PAW DFT in our DFT code, with a smooth cutoff about 450 eV, Gaussian smearing of 0.01 eV, a dipole correction and a search for lower electronic states at each minimum and top. Structures, and every value that names no other method, are from r²SCAN+rVV10 on Γ alone, at its own lattice constant. The values of HSE06+rVV10, rev-vdW-DF2, RPBE are single points at those structures, and not their own minima or saddles. HSE06's rVV10 has our DFT code's own fitted damping. RPBE has no dispersion. Each value under energies includes the change that r²SCAN+rVV10 gave on a Γ-centred 3×3 k-mesh. The periodic cell is neutral, with one guest, and the sheet free-standing, with no substrate, metal film or field. Energies are static, with no zero-point or thermal terms, and with collinear spin and no spin–orbit coupling.", "search": "The learned potential PET-MAD-S 1.6 proposed the structures: it dropped the atom on up to ten spots of each face (or of one, where they're alike) and put it at 16 random places in the sheet, all within 2.4 Å of the defect's middle, and relaxed 14 ways through, of which 3 had their minima relaxed in DFT. The minima and tops given here were then relaxed in r²SCAN+rVV10, with every atom free and the cell fixed, the tops by a climbing elastic band. The atom was also dropped into the widest channel in r²SCAN+rVV10 itself. The path is the lowest over all those hops, which may be joined through copies by symmetry. Hops that looked far lower than the highest weren't climbed. No path was tried on which the atom stays behind in place of one of the sheet's, so a lower route may exist.", "lab_check": "The barriers are unchecked, as we found no measured one for a metal's passage through a known opening. Against related measurements, mostly on supported sheets or bulk crystals, r²SCAN+rVV10 missed two of our marks. Taking a top under the free atom's energy plus 0.3 eV as passable, it gave 4 of 5 reported outcomes (3 of them inferred with DFT's help), but not the only one that was blocked, Au at bilayer silica. For K on graphene it gave a binding 46% (0.46 eV) stronger, and a height just over 7% lower, than those on graphite, against marks of 25% and 7%. It met our marks on 6 bond lengths in graphene's holes (1.2% off on average; 4 are EXAFS fits of N-doped carbon powders) and on adatoms' sites and magnetism (5 of 6 right, but not Co's site).", "known_errors": "The search can miss a lower path or minimum. A second one, with other random starts and twice the effort, moved 5 of 58 random cases' barriers by over 0.1 eV: one down by 0.4 eV (53%), and four up by 8 to 14%. Another learned potential led DFT to a barrier over 0.1 eV lower in 2 of 27 (by 4 to 5%), and to such a deeper minimum in 1 of 28 (by 7% of its binding). Cells about twice as large moved 10 barriers by 0.05 eV on average (1.5% of their mean, but 45% of the smallest), and their binding energies by up to 7%, though the cases that depend most on the k-mesh weren't among them. In 4 cases VASP, on the same structures, differed by up to 0.02 eV in the barrier (at most 8%) and up to 0.13 eV in the binding energy (29% of that one).", "definitions": "A minimum counts if the guest has pulled none of the sheet's atoms from its place and lies within 3.2 Å of the defect's axis, or else only where no other was found. A landing is the lowest such one that an atom dropped from that side relaxed into, which can lie within the sheet, or at which the proposed paths stopped at over 2.1 Å from the middle on that side, if the way from there has the same top. A barrier is the path's top over that landing, so it leaves out the energy to get away again afterwards. The binding energy is the free atom's and the empty sheet's, less that of the deepest minimum that counts, which needn't lie on the path. A height is over the sheet's middle plane, as that lies about the atom. The solid metal is fcc Pd.", "empty_sheet": {"cell": "Mo26S54Nb1", "unstrained_lattice_constant_A": 3.172, "faces_are_alike": true, "widest_straight_channel_radius_to_the_nuclei_A": 1.82, "cell_moment_muB": {"r²SCAN+rVV10": 1.0, "HSE06+rVV10": 1.0, "rev-vdW-DF2": 1.0, "RPBE": 1.0}, "highest_filled_and_lowest_empty_level_from_the_upper_vacuum_eV": {"r²SCAN+rVV10": [-6.12, -5.98], "HSE06+rVV10": [-6.37, -6.03]}, "about": "This is the lowest form that was found from starts near the plain cut. One whose atoms have hopped to other sites could be lower.", "largest_move_as_the_opening_relaxed_A": 0.05}, "free_atom_moment_muB": {"r²SCAN+rVV10": 0.0, "HSE06+rVV10": 0.0, "rev-vdW-DF2": 0.0, "RPBE": 0.0}, "energies": {"barrier_from_above_eV": {"r²SCAN+rVV10": 5.13, "HSE06+rVV10": 4.89, "rev-vdW-DF2": 5.06, "RPBE": 5.48}, "binding_energy_eV": {"r²SCAN+rVV10": 3.04, "HSE06+rVV10": 2.62, "rev-vdW-DF2": 2.73, "RPBE": 1.92}, "top_over_the_free_atom_eV": {"r²SCAN+rVV10": 2.09, "HSE06+rVV10": 2.27, "rev-vdW-DF2": 2.33, "RPBE": 3.56}, "deepest_minimum_over_the_solid_metal_eV": {"r²SCAN+rVV10": 1.4}, "top_over_the_solid_metal_eV": {"r²SCAN+rVV10": 6.53}, "deepest_minimum_over_an_adatom_on_the_perfect_sheet_eV": {"r²SCAN+rVV10": -0.39, "HSE06+rVV10": -0.47, "rev-vdW-DF2": -0.38, "RPBE": -0.4}, "top_over_an_adatom_on_the_perfect_sheet_eV": {"r²SCAN+rVV10": 4.74, "HSE06+rVV10": 4.42, "rev-vdW-DF2": 4.68, "RPBE": 5.08}}, "agreement": {"barrier_from_above": "The 4 functionals span 0.59 eV (12% of r²SCAN+rVV10's value), and agree on the sign.", "binding_energy": "The 4 functionals span 1.12 eV (37% of r²SCAN+rVV10's value), and agree on the sign.", "top_over_the_free_atom": "The 4 functionals span 1.47 eV (70% of r²SCAN+rVV10's value), and agree on the sign."}, "rates": {"about": "log₁₀ of the passages a second of an atom at the upper landing, by Arrhenius's law with an assumed, and not calculated, attempt frequency of 10¹³ per second. It leaves out getting away on the far side, and the atom's leaving by easier ways.", "at_100_C": {"r²SCAN+rVV10": -56.3, "HSE06+rVV10": -53.0, "rev-vdW-DF2": -55.3, "RPBE": -61.0, "spread_in_decades": 8.0}, "at_400_C": {"r²SCAN+rVV10": -25.4, "HSE06+rVV10": -23.6, "rev-vdW-DF2": -24.9, "RPBE": -28.0, "spread_in_decades": 4.4}}, "landing_from_above": {"height_A": 2.84, "nearest_neighbours_A": {"S": [2.35, 2.36, 2.36], "Nb": [2.82]}, "guest_hirshfeld_moment_muB": 0.21, "guest_bader_charge_e": 0.24, "largest_move_of_a_sheet_atom_A": 0.1, "cell_moment_muB": {"r²SCAN+rVV10": 1.0, "HSE06+rVV10": 1.0, "rev-vdW-DF2": 1.0, "RPBE": 1.0}, "highest_filled_and_lowest_empty_level_from_the_upper_vacuum_eV": {"r²SCAN+rVV10": [-5.78, -5.51], "HSE06+rVV10": [-6.13, -5.45]}}, "top_of_the_path": {"height_A": -0.32, "nearest_neighbours_A": {"S": [2.28, 2.28, 2.4], "Mo": [2.39, 2.6, 2.82], "Nb": [3.01]}, "guest_hirshfeld_moment_muB": 0.24, "guest_bader_charge_e": 0.03, "sheet_bonds_opened": ["Mo–Nb from 3.20 to 4.59 Å", "Mo–S from 2.40 to 3.78 Å", "Mo–S from 2.40 to 4.38 Å"], "sheet_bonds_made": ["Mo–S from 3.96 to 2.52 Å", "Mo–S from 3.96 to 2.51 Å"], "largest_move_of_a_sheet_atom_A": 1.5, "cell_moment_muB": {"r²SCAN+rVV10": 1.0, "HSE06+rVV10": 1.0, "rev-vdW-DF2": 1.0, "RPBE": 1.0}, "highest_filled_and_lowest_empty_level_from_the_upper_vacuum_eV": {"r²SCAN+rVV10": [-5.56, -5.19], "HSE06+rVV10": [-5.81, -5.01]}, "energy_of_bending_the_sheet_alone_eV": 6.56}, "path": {"about": "From above to below, in r²SCAN+rVV10, without the finer mesh. Energies count from the landing from above, and the images' include the smearing's entropy.", "steps": [{"minimum_eV": 0.0, "height_A": 2.84, "nearest_neighbours_A": {"S": [2.35, 2.36, 2.36], "Nb": [2.82]}}, {"hop": "not climbed, as it looked far lower than the highest"}, {"minimum_eV": 0.19, "height_A": 2.83, "nearest_neighbours_A": {"S": [2.31, 2.34, 2.35], "Mo": [2.81]}}, {"hop": "climbed", "top_eV": 5.05, "images_height_A": [2.83, 2.2, 1.09, 0.42, -0.32, -0.79, -1.57, -2.46, -2.83], "images_eV": [0.19, 1.91, 4.1, 4.93, 5.05, 4.34, 3.53, 1.34, 0.19], "images_cell_moment_muB": [1.0, 1.0, 1.0, 1.0, 1.0, 1.0, 1.0, 1.0, 1.0]}, {"minimum_eV": 0.19, "height_A": -2.83, "nearest_neighbours_A": {"S": [2.31, 2.34, 2.35], "Mo": [2.81]}}, {"hop": "not climbed, as it looked far lower than the highest"}, {"minimum_eV": 0.0, "height_A": -2.84, "nearest_neighbours_A": {"S": [2.35, 2.36, 2.36], "Nb": [2.82]}}], "crosses_this_far_from_the_axis_A": 3.0, "higher_paths_tops_eV": [5.61, 6.0]}, "structures": {"about": "Cartesian positions in Å, from r²SCAN+rVV10, of the guest and of 24 of the sheet's atoms about its way.", "cell": [[14.276, 8.242, 0.0], [-14.276, 8.242, 0.0], [0.0, 0.0, 17.0]], "empty": ["Mo 3.20 -0.01 0.00", "S -3.17 1.83 1.55", "S -3.17 1.83 -1.55", "Nb 0.00 0.00 0.00", "S 1.63 -0.94 1.56", "S 1.63 -0.94 -1.56", "Mo -1.59 2.78 0.00", "S 0.00 1.88 1.56", "S 0.00 1.88 -1.56", "Mo 1.59 2.78 0.00", "Mo -3.18 -5.50 0.00", "Mo 0.00 -5.49 0.00", "Mo -1.61 -2.77 0.00", "S 0.00 -3.66 1.55", "S 0.00 -3.66 -1.55", "Mo 1.61 -2.77 0.00", "Mo -4.78 -2.76 0.00", "S -3.19 -3.68 1.55", "S -3.19 -3.68 -1.55", "S -4.78 -0.92 1.55", "S -4.78 -0.92 -1.55", "Mo -3.20 -0.01 0.00", "S -1.63 -0.94 1.56", "S -1.63 -0.94 -1.56"], "landing_from_above": ["Pd 0.00 0.00 2.90", "Mo 3.22 -0.01 0.02", "S -3.18 1.84 1.56", "S -3.17 1.83 -1.54", "Nb 0.00 0.00 0.08", "S 1.71 -0.99 1.61", "S 1.62 -0.93 -1.51", "Mo -1.60 2.79 0.02", "S 0.00 1.97 1.61", "S 0.00 1.87 -1.51", "Mo 1.60 2.79 0.02", "Mo -3.19 -5.51 -0.01", "Mo 0.00 -5.49 0.00", "Mo -1.62 -2.78 0.02", "S 0.00 -3.67 1.56", "S 0.00 -3.66 -1.54", "Mo 1.62 -2.78 0.02", "Mo -4.78 -2.76 -0.01", "S -3.21 -3.70 1.56", "S -3.19 -3.68 -1.56", "S -4.81 -0.93 1.56", "S -4.78 -0.92 -1.56", "Mo -3.22 -0.01 0.02", "S -1.71 -0.99 1.61", "S -1.62 -0.93 -1.51"], "top_of_the_path": ["Pd -2.17 -2.02 -0.40", "Mo 3.12 -0.02 -0.02", "S -3.20 2.00 1.55", "S -3.24 2.14 -1.64", "Nb -0.06 0.10 -0.13", "S 1.52 -0.96 1.51", "S 1.58 -1.01 -1.61", "Mo -1.63 2.90 -0.03", "S -0.04 1.92 1.51", "S -0.01 2.02 -1.63", "Mo 1.57 2.81 -0.02", "Mo -3.52 -5.64 0.05", "Mo 0.46 -5.74 0.07", "Mo -1.47 -4.26 0.07", "S 0.24 -3.86 1.65", "S 0.24 -3.91 -1.55", "Mo 1.66 -2.82 0.01", "Mo -4.88 -2.75 -0.05", "S -3.32 -3.72 1.55", "S -3.29 -3.76 -1.62", "S -4.75 -0.84 1.45", "S -4.83 -0.85 -1.61", "Mo -3.25 0.33 -0.13", "S -1.69 -0.73 1.40", "S -1.72 -0.37 -1.91"]}, "run_times": ["relaxation with r²SCAN+rVV10 in our DFT code (3 atoms): 6 s on 8 vCPUs (AMD EPYC).", "starting structures, relaxed by the learned potential PET-MAD-S 1.6 (81 atoms): 45 s on 4 vCPUs (AMD EPYC).", "r²SCAN+rVV10 relaxations in our DFT code, with searches for lower electronic states, 9 runs (81 to 82 atoms): 160 to 331 s each on 16 vCPUs (AMD EPYC).", "a search for resting places and paths, by the learned potential PET-MAD-S 1.6 (82 atoms): 1,189 s on 8 vCPUs (AMD EPYC).", "r²SCAN+rVV10 climbing elastic band in our DFT code, with a search for lower electronic states at its top, 3 runs (82 atoms): 1,639 to 2,286 s each on 16 vCPUs (AMD EPYC).", "single points in our DFT code, with searches for lower electronic states, by r²SCAN+rVV10, rev-vdW-DF2, RPBE, 4 runs (1 to 82 atoms): 143 to 877 s each on 16 vCPUs (AMD EPYC).", "HSE06+rVV10 single point in our DFT code, started from r²SCAN+rVV10's, with searches for lower electronic states, 4 runs (1 to 82 atoms): 25 to 78 s each on one H200.", "single points in our DFT code, with searches for lower electronic states, by r²SCAN+rVV10 (81 atoms): 216 s on 16 vCPUs (AMD EPYC).", "r²SCAN+rVV10 relaxation of the solid metal in our DFT code (1 atoms): 8 s on 8 vCPUs (AMD EPYC)."]}